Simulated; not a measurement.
{"formula": "FeAu2ScO6", "space_group": "C2/c", "property": "orbital make-up of the electronic states", "method": {"name": "r²SCAN+U (U = 2.5 eV on Fe), with Löwdin's projections of the states", "program": "our DFT code", "known_error": "In our tests on eleven compounds of Cr to Ni, VASP's U, which acts on other orbitals than our DFT code's, gave the d states 1 to 9 points more of the valence edge, in one made the lowest empty state another band's, and moved the d states' centre up by up to 0.4 eV and the anion's p down by up to 0.6 in the five where those were compared, while another choice of orbitals often changes a share by 10 to 60% of itself."}, "notes": ["Our DFT code projects the states on free atoms' orbitals, made orthogonal by Löwdin's method, and our own script averages over energy, so counts and shares are approximate.", "A shell's centre is the mean energy of the middle 80% of its filled states, over all its element's atoms, and its marks are the means around their 10% and 90% points. Its count includes its share of the bonds, so a formally empty shell has one too.", "What a shell has below the lowest energy that is counted, as in the 2s bands of N, O and F, is left out, so its count can be short.", "Energies are from the valence-band top, and states are counted down to −12 eV. A shell may have gaps between its marks, so its centre is a mean and needn't be a level. Weight in a distant band can pull a mark far out, and the centre too.", "The U lowers the filled states of the shell that it acts on and raises the empty ones, so these figures depend on its size.", "The shares of the highest filled and the lowest empty state are means over any states that are degenerate with them. Those within 0.3 eV can differ, since a flatter band nearby can outweigh that state.", "The rest of the states lies in shells that aren't named, such as most elements' outer s, or in no orbital, as between the atoms. Most metals' empty p shells aren't projected on, so their neighbours' counts and shares take in part of that weight.", "The d shell of Sc is wide enough to take in part of the neighbours' states, so its weight in the filled states can be too high.", "These states are calculated without spin–orbit coupling, which would split Au 5d.", "The remaining notes are on the crystal's structure and ground state.", "In our tests on oxides, the gap in r²SCAN with a U missed measured ones by 0.5 eV on average, and was about as often too wide as too narrow.", "r²SCAN+U can choose the wrong magnetic order, or give one to a crystal that really has none."], "values": {"filled_shells": {"Fe 3d": {"electrons_per_atom": 5.7, "centre_eV": -6.34, "lower_mark_eV": -7.6, "upper_mark_eV": -2.4}, "Au 5d": {"electrons_per_atom": 8.8, "centre_eV": -4.01, "lower_mark_eV": -6.7, "upper_mark_eV": -1.3}, "Sc 3d": {"electrons_per_atom": 1.2, "centre_eV": -3.66, "lower_mark_eV": -6.5, "upper_mark_eV": -1.5}, "O 2p": {"electrons_per_atom": 5.0, "centre_eV": -3.27, "lower_mark_eV": -6.6, "upper_mark_eV": -0.9}}, "shares_within_0.3_eV_of_the_valence_band_top_percent": {"O 2p": 71, "Au 5d": 25, "Fe 3d": 2, "the rest": 2}, "shares_within_0.3_eV_of_the_conduction_band_bottom_percent": {"Au 5d": 33, "O 2p": 30, "Fe 3d": 22, "Sc 3d": 3, "the rest": 11}, "shares_of_the_highest_filled_state_percent": {"O 2p": 73, "Au 5d": 25, "the rest": 2}, "shares_of_the_lowest_empty_state_percent": {"Au 5d": 34, "O 2p": 28, "Fe 3d": 22, "Sc 3d": 4, "the rest": 12}}, "structure": {"cell": {"a": 11.655, "b": 7.42, "c": 5.869, "beta": 104.79}, "sites": [["Fe", "4e", 0, 0.1897, 0.25], ["Au", "8f", 0.243, 0.1354, 0.7395], ["Sc", "4e", 0, 0.6251, 0.25], ["O", "8f", 0.0743, 0.1859, 0.585], ["O", "8f", 0.0869, 0.413, 0.1261], ["O", "8f", 0.1776, 0.1169, 0.2182]], "relaxed_in": "r²SCAN+U (U = 2.5 eV on Fe)", "starting_structure": "a calculated one from the Alexandria database"}, "ground_state": {"method": "r²SCAN+U", "program": "our DFT code", "energy_above_hull_meV_per_atom": 133, "magnetic_order": "antiferromagnetic"}, "run_times": {"this_property": ["Our DFT code, r²SCAN+U single point with density of states (20 atoms, 5×5×5 k-mesh, 810-point k-mesh for the density of states, spin-polarised): 3.1 min on 16 vCPUs (AMD EPYC)."]}}